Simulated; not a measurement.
{"formula": "ScRh3Si2", "space_group": "Imma", "property": "plasma frequency and Fermi velocity", "method": {"name": "r²SCAN", "program": "The DFT code and BoltzTraP2 26.3.1", "known_error": "In our tests on 28 metals, its plasma frequencies missed the measured ones by 13% in the median and were mostly too high, most of all in the magnets Fe and FeSn, at 1.7 and 2.6 times the measured."}, "notes": ["BoltzTraP2 interpolated the bands from 3828 irreducible k-points. The sums over the Fermi surface are at 300 K, without spin–orbit coupling. The plasma frequency is Drude's, unscreened. All electrons are taken to have one mean free path λ, which isn't calculated. Correlations that make electrons heavier are left out."], "values": {"plasma_frequency_eV": 2.64, "rms_fermi_velocity_1e5_m_per_s": 4.65, "resistivity_times_mean_free_path_1e-16_ohm_m2": 36.4, "lowest_plasma_frequency_eV": 1.77, "highest_plasma_frequency_eV": 3.82, "resistivity_times_mean_free_path_along_best_axis_1e-16_ohm_m2": 20.4, "resistivity_times_mean_free_path_along_worst_axis_1e-16_ohm_m2": 61.5}, "structure": {"cell": {"a": 7.087, "b": 9.39, "c": 5.476}, "sites": [["Sc", "4e", 0, 0.25, 0.6789], ["Rh", "4c", 0.25, 0.25, 0.25], ["Rh", "8f", 0.2895, 0, 0], ["Si", "8h", 0, 0.078, 0.188]], "relaxed_in": "r²SCAN", "starting_structure": "a calculated one, made by putting other elements into a structure from the Materials Project or the Crystallography Open Database and relaxing it with the learned potential PET-OMat"}, "ground_state": {"method": "r²SCAN", "program": "dft", "energy_above_hull_meV_per_atom": 35, "magnetic_order": "none"}, "notes_on_the_results": {"notes": ["The plasma frequency is 3.82 eV along a, 1.77 along c and 1.77 along b, with a root mean square of 2.64. On their own k-mesh, these sums have 0.19 states per eV and atom at the Fermi level.", "The resistivity times λ is 20.4 × 10⁻¹⁶ Ω m² along a, 58.2 along c and 61.5 along b, with a harmonic mean of 36.4."]}, "run_times": {"this_property": ["r²SCAN single point with band energies, 12 runs (12 atoms, 288 k-points): from 10 s (bands at 100 k-points) to 43 s (bands at 1,276 k-points) on 16 vCPUs (AMD EPYC), summing to 5.7 min.", "BoltzTraP2, band interpolation and Boltzmann transport, 4 runs (12 atoms, 4 bands): from 6 s (100 irreducible k-points) to 15 s (1,352 irreducible k-points) on 4 vCPUs (AMD EPYC), summing to 34 s.", "BoltzTraP2, band interpolation and Boltzmann transport (12 atoms, 4 bands, 3,828 irreducible k-points): 50 s on 32 vCPUs (Intel Xeon).", "Together these used 2.0 vCPU-hours."]}}